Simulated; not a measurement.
{"series": "The Ca–Pb system: Hall coefficients", "what_changes": "the structure, and the share of Pb where the formulas differ", "about": "These values are gathered from the members' own records, and the series may have further members that aren't given here. A pair of members is compared in the methods that have both. The methods disagree on it if two put it in opposite orders, each by more than any stated margin, and it's otherwise too close to tell if one is within that margin. Signs are counted likewise. A percentage is null where the mean size is within the margin. Agreement between methods doesn't show that they're right.", "quantities": [{"quantity": "the mean weak-field Hall coefficient at 295 K, for equal mean free paths, in 1e-10 m³/C", "methods_and_checks": ["Plane-wave PAW DFT, on perfect crystals at zero pressure, some of which may really be disordered, or stable only at another pressure or temperature. The main method is r²SCAN. Every method takes the main one's 0 K lattice. The transport is semiclassical, and the scattering isn't calculated: all states are assumed to have equal paths. The mean is a third of the Hall tensor's trace, and is negative for electrons. Our Hall coefficients missed their lab check, which was fixed beforehand for equal paths. In 15 nonmagnetic compounds at room temperature, two of them silicides and none an aluminide, the main method's differed from the measured ones by a median 59%, with one sign wrong, and 5 of 14 elements' signs were wrong too. For equal times the compounds' differed by 57%, with no sign wrong. With the phonons' own scattering they differed by 39%, with no sign wrong, in the 14 that gave a value. Most of the measurements are of films or were read off figures, and three doubtful ones were left out. Other studies of three of our worst misses, which we looked for only afterwards, differ from those used by up to tenfold and lie nearer to ours, so these figures may overstate our errors up to twofold."], "members": [{"member": "Ca3Pb (Pm-3m)", "note": "In r²SCAN, LAK and r²SCAN with spin–orbit coupling its Fermi surface is small, so a slight shift of its bands or slight doping could change these values greatly. It has a gap, or nearly one, in HSE06, so it may be no metal. A hybrid's coarse mesh can open a false gap. Its lattice has imaginary harmonic phonons at 295 K in r²SCAN, PBEsol and RPBE, of up to 6.6i meV. Whether the real crystal keeps this structure wasn't calculated. In r²SCAN its bands' parts of the mean Hall coefficient for equal paths nearly cancel, so unequal scattering could change even its sign. There's no value in HSE06.", "r²SCAN": -176.0, "PBEsol": 25.7, "LAK": -108.0, "r²SCAN with spin–orbit coupling": -15.3}, {"member": "Ca5Pb3 (P6_3/mcm)", "note": "In HSE06 the program warned of a possible lower state, with a gap or unpaired spins, though true metals can get that warning too. None was searched for. In r²SCAN its ρλ differs 4.2-fold between directions, so a polycrystal's Hall coefficient can lie far from this mean. In r²SCAN with spin–orbit coupling the Hall tensor's terms change sharply with energy, which our row of energies may not resolve, so at 295 K it may be 10% off or more.", "r²SCAN": -12.1, "PBEsol": -9.24, "LAK": -10.6, "HSE06": -12.8, "r²SCAN with spin–orbit coupling": -7.85}, {"member": "CaPb (P4/mmm)", "note": "Its lattice has imaginary harmonic phonons at 295 K in r²SCAN and RPBE, of up to 2.1i meV. Whether the real crystal keeps this structure wasn't calculated. In r²SCAN and RPBE the program warned that its phonons hadn't converged with their meshes. The mean Hall coefficient's sign depends on the scattering: r²SCAN's for equal paths is the opposite of that for equal times, and so may be wrong. In r²SCAN its ρλ differs 3.5-fold between directions, so a polycrystal's Hall coefficient can lie far from this mean.", "r²SCAN": 1.44, "PBEsol": 1.49, "LAK": 1.46, "HSE06": 1.54, "r²SCAN with spin–orbit coupling": -3.27}, {"member": "CaPb3 (Pm-3m)", "note": "Its lattice has imaginary harmonic phonons at 295 K in r²SCAN, of up to 2.8i meV. Whether the real crystal keeps this structure wasn't calculated. In r²SCAN the program warned that its phonons hadn't converged with their meshes.", "r²SCAN": -23.8, "PBEsol": -22.2, "LAK": -24.6, "HSE06": -23.1, "r²SCAN with spin–orbit coupling": -13.0}], "agreement": {"margin": 0.05, "all methods": {"on_each_member's_sign": {"agree": 2, "disagree": 2}, "on_each_pair's_order": {"agree": 3, "disagree": 3}}, "PBEsol against r²SCAN": {"on_each_member's_sign": {"agree": 3, "disagree": 1}, "on_each_pair's_order": {"agree": 3, "disagree": 3}, "mean_difference": 51.6, "mean_absolute_difference_as_percent_of_the_mean_size": 96.7, "mean_absolute_difference_in_changes_between_members_as_percent_of_their_mean_size": 111.4}, "LAK against r²SCAN": {"on_each_member's_sign": {"agree": 4, "disagree": 0}, "on_each_pair's_order": {"agree": 6, "disagree": 0}, "mean_difference": 17.2, "mean_absolute_difference_as_percent_of_the_mean_size": 33.0, "mean_absolute_difference_in_changes_between_members_as_percent_of_their_mean_size": 38.2}, "r²SCAN with spin–orbit coupling against r²SCAN": {"on_each_member's_sign": {"agree": 3, "disagree": 1}, "on_each_pair's_order": {"agree": 6, "disagree": 0}, "mean_difference": 42.8, "mean_absolute_difference_as_percent_of_the_mean_size": 84.6, "mean_absolute_difference_in_changes_between_members_as_percent_of_their_mean_size": 92.4}, "HSE06 against r²SCAN": {"on_each_member's_sign": {"agree": 3, "disagree": 0}, "on_each_pair's_order": {"agree": 3, "disagree": 0}, "mean_difference": 0.0333, "mean_absolute_difference_as_percent_of_the_mean_size": 4.0, "mean_absolute_difference_in_changes_between_members_as_percent_of_their_mean_size": 5.5}}}, {"quantity": "the mean weak-field Hall coefficient at 295 K, for equal relaxation times, in 1e-10 m³/C", "methods_and_checks": ["Plane-wave PAW DFT, on perfect crystals at zero pressure, some of which may really be disordered, or stable only at another pressure or temperature. The main method is r²SCAN. Every method takes the main one's 0 K lattice. The transport is semiclassical, and the scattering isn't calculated: all states are assumed to have equal times. The mean is a third of the Hall tensor's trace, and is negative for electrons. Our Hall coefficients missed their lab check, which was fixed beforehand for equal paths. In 15 nonmagnetic compounds at room temperature, two of them silicides and none an aluminide, the main method's differed from the measured ones by a median 59%, with one sign wrong, and 5 of 14 elements' signs were wrong too. For equal times the compounds' differed by 57%, with no sign wrong. With the phonons' own scattering they differed by 39%, with no sign wrong, in the 14 that gave a value. Most of the measurements are of films or were read off figures, and three doubtful ones were left out. Other studies of three of our worst misses, which we looked for only afterwards, differ from those used by up to tenfold and lie nearer to ours, so these figures may overstate our errors up to twofold."], "members": [{"member": "Ca3Pb (Pm-3m)", "note": "In r²SCAN, LAK and r²SCAN with spin–orbit coupling its Fermi surface is small, so a slight shift of its bands or slight doping could change these values greatly. It has a gap, or nearly one, in HSE06, so it may be no metal. A hybrid's coarse mesh can open a false gap. Its lattice has imaginary harmonic phonons at 295 K in r²SCAN, PBEsol and RPBE, of up to 6.6i meV. Whether the real crystal keeps this structure wasn't calculated. In r²SCAN its bands' parts of the mean Hall coefficient for equal paths nearly cancel, so unequal scattering could change even its sign. There's no value in HSE06.", "r²SCAN": -579.0, "PBEsol": -70.1, "LAK": -281.0, "r²SCAN with spin–orbit coupling": -48.3}, {"member": "Ca5Pb3 (P6_3/mcm)", "note": "In HSE06 the program warned of a possible lower state, with a gap or unpaired spins, though true metals can get that warning too. None was searched for. In r²SCAN its ρλ differs 4.2-fold between directions, so a polycrystal's Hall coefficient can lie far from this mean. In r²SCAN with spin–orbit coupling the Hall tensor's terms change sharply with energy, which our row of energies may not resolve, so at 295 K it may be 10% off or more.", "r²SCAN": -11.8, "PBEsol": -10.8, "LAK": -9.93, "HSE06": -9.84, "r²SCAN with spin–orbit coupling": -10.1}, {"member": "CaPb (P4/mmm)", "note": "Its lattice has imaginary harmonic phonons at 295 K in r²SCAN and RPBE, of up to 2.1i meV. Whether the real crystal keeps this structure wasn't calculated. In r²SCAN and RPBE the program warned that its phonons hadn't converged with their meshes. The mean Hall coefficient's sign depends on the scattering: r²SCAN's for equal paths is the opposite of that for equal times, and so may be wrong. In r²SCAN its ρλ differs 3.5-fold between directions, so a polycrystal's Hall coefficient can lie far from this mean.", "r²SCAN": -0.053, "PBEsol": -0.047, "LAK": -0.07, "HSE06": 0.174, "r²SCAN with spin–orbit coupling": -2.23}, {"member": "CaPb3 (Pm-3m)", "note": "Its lattice has imaginary harmonic phonons at 295 K in r²SCAN, of up to 2.8i meV. Whether the real crystal keeps this structure wasn't calculated. In r²SCAN the program warned that its phonons hadn't converged with their meshes.", "r²SCAN": -8.17, "PBEsol": -7.4, "LAK": -8.55, "HSE06": -7.64, "r²SCAN with spin–orbit coupling": -0.792}], "agreement": {"margin": 0.05, "all methods": {"on_each_member's_sign": {"agree": 3, "disagree": 1}, "on_each_pair's_order": {"agree": 5, "disagree": 1}}, "PBEsol against r²SCAN": {"on_each_member's_sign": {"agree": 3, "disagree": 0, "too_close_to_tell": 1}, "on_each_pair's_order": {"agree": 6, "disagree": 0}, "mean_difference": 128.0, "mean_absolute_difference_as_percent_of_the_mean_size": 85.3, "mean_absolute_difference_in_changes_between_members_as_percent_of_their_mean_size": 87.7}, "LAK against r²SCAN": {"on_each_member's_sign": {"agree": 4, "disagree": 0}, "on_each_pair's_order": {"agree": 6, "disagree": 0}, "mean_difference": 74.9, "mean_absolute_difference_as_percent_of_the_mean_size": 50.1, "mean_absolute_difference_in_changes_between_members_as_percent_of_their_mean_size": 51.5}, "r²SCAN with spin–orbit coupling against r²SCAN": {"on_each_member's_sign": {"agree": 4, "disagree": 0}, "on_each_pair's_order": {"agree": 5, "disagree": 1}, "mean_difference": 134.0, "mean_absolute_difference_as_percent_of_the_mean_size": 90.5, "mean_absolute_difference_in_changes_between_members_as_percent_of_their_mean_size": 92.2}, "HSE06 against r²SCAN": {"on_each_member's_sign": {"agree": 2, "disagree": 1}, "on_each_pair's_order": {"agree": 3, "disagree": 0}, "mean_difference": 0.906, "mean_absolute_difference_as_percent_of_the_mean_size": 13.6, "mean_absolute_difference_in_changes_between_members_as_percent_of_their_mean_size": 14.8}}}, {"quantity": "the mean weak-field Hall coefficient at 295 K, for the phonons' own scattering, in 1e-10 m³/C", "methods_and_checks": ["Plane-wave PAW DFT, on perfect crystals at zero pressure, some of which may really be disordered, or stable only at another pressure or temperature. The main method is r²SCAN. The linearised Boltzmann equation was solved at 295 K, at each functional's own 0 K lattice and without spin–orbit coupling, with harmonic phonons and their couplings from density-functional perturbation theory. It leaves out thermal expansion, anharmonicity, defects and all other scattering. The mean is a third of the Hall tensor's trace, and is negative for electrons. Our Hall coefficients missed their lab check, which was fixed beforehand for equal paths. In 15 nonmagnetic compounds at room temperature, two of them silicides and none an aluminide, the main method's differed from the measured ones by a median 59%, with one sign wrong, and 5 of 14 elements' signs were wrong too. For equal times the compounds' differed by 57%, with no sign wrong. With the phonons' own scattering they differed by 39%, with no sign wrong, in the 14 that gave a value. Most of the measurements are of films or were read off figures, and three doubtful ones were left out. Other studies of three of our worst misses, which we looked for only afterwards, differ from those used by up to tenfold and lie nearer to ours, so these figures may overstate our errors up to twofold."], "members": [{"member": "Ca3Pb (Pm-3m)", "note": "In r²SCAN, LAK and r²SCAN with spin–orbit coupling its Fermi surface is small, so a slight shift of its bands or slight doping could change these values greatly. It has a gap, or nearly one, in HSE06, so it may be no metal. A hybrid's coarse mesh can open a false gap. Its lattice has imaginary harmonic phonons at 295 K in r²SCAN, PBEsol and RPBE, of up to 6.6i meV. Whether the real crystal keeps this structure wasn't calculated. There's no value in r²SCAN, PBEsol and RPBE."}, {"member": "CaPb (P4/mmm)", "note": "Its lattice has imaginary harmonic phonons at 295 K in r²SCAN and RPBE, of up to 2.1i meV. Whether the real crystal keeps this structure wasn't calculated. In r²SCAN and RPBE the program warned that its phonons hadn't converged with their meshes. In r²SCAN its ρλ differs 3.5-fold between directions, so a polycrystal's Hall coefficient can lie far from this mean. In PBEsol the program warned that its phonons hadn't converged with their meshes. There's no value in r²SCAN and RPBE.", "PBEsol": 0.111}, {"member": "CaPb3 (Pm-3m)", "note": "Its lattice has imaginary harmonic phonons at 295 K in r²SCAN, of up to 2.8i meV. Whether the real crystal keeps this structure wasn't calculated. In r²SCAN the program warned that its phonons hadn't converged with their meshes. In PBEsol and RPBE the resistivity hadn't converged with the scattering's mesh. In RPBE the program warned that its phonons hadn't converged with their meshes. There's no value in r²SCAN.", "PBEsol": -8.45, "RPBE": -8.41}]}, {"quantity": "the transverse magnetoresistance at 295 K, in 10 T and for a path of 10 nm, in %", "methods_and_checks": ["Plane-wave PAW DFT, on perfect crystals at zero pressure, some of which may really be disordered, or stable only at another pressure or temperature. The main method is r²SCAN. Every method takes the main one's 0 K lattice. The transport is semiclassical, and the scattering isn't calculated: all states are assumed to have equal paths. It's a mean over three axes at right angles, and has no lab check."], "members": [{"member": "Ca3Pb (Pm-3m)", "note": "In r²SCAN, LAK and r²SCAN with spin–orbit coupling its Fermi surface is small, so a slight shift of its bands or slight doping could change these values greatly. It has a gap, or nearly one, in HSE06, so it may be no metal. A hybrid's coarse mesh can open a false gap. Its lattice has imaginary harmonic phonons at 295 K in r²SCAN, PBEsol and RPBE, of up to 6.6i meV. Whether the real crystal keeps this structure wasn't calculated. There's no value in HSE06.", "r²SCAN": 9.9, "PBEsol": 5.2, "LAK": 8.3, "r²SCAN with spin–orbit coupling": 4.0}, {"member": "Ca5Pb3 (P6_3/mcm)", "note": "In HSE06 the program warned of a possible lower state, with a gap or unpaired spins, though true metals can get that warning too. None was searched for.", "r²SCAN": 2.7, "PBEsol": 3.1, "LAK": 2.9, "HSE06": 2.6, "r²SCAN with spin–orbit coupling": 2.9}, {"member": "CaPb (P4/mmm)", "note": "Its lattice has imaginary harmonic phonons at 295 K in r²SCAN and RPBE, of up to 2.1i meV. Whether the real crystal keeps this structure wasn't calculated. In r²SCAN and RPBE the program warned that its phonons hadn't converged with their meshes.", "r²SCAN": 1.3, "PBEsol": 1.3, "LAK": 1.3, "HSE06": 1.3, "r²SCAN with spin–orbit coupling": 0.64}, {"member": "CaPb3 (Pm-3m)", "note": "Its lattice has imaginary harmonic phonons at 295 K in r²SCAN, of up to 2.8i meV. Whether the real crystal keeps this structure wasn't calculated. In r²SCAN the program warned that its phonons hadn't converged with their meshes.", "r²SCAN": 7.6, "PBEsol": 6.9, "LAK": 7.7, "HSE06": 7.7, "r²SCAN with spin–orbit coupling": 3.1}], "agreement": {"margin": 0.01, "all methods": {"on_each_member's_sign": {"agree": 4, "disagree": 0}, "on_each_pair's_order": {"agree": 5, "disagree": 1}}, "PBEsol against r²SCAN": {"on_each_member's_sign": {"agree": 4, "disagree": 0}, "on_each_pair's_order": {"agree": 5, "disagree": 1}, "mean_difference": -1.25, "mean_absolute_difference_as_percent_of_the_mean_size": 27.0, "mean_absolute_difference_in_changes_between_members_as_percent_of_their_mean_size": 52.1}, "LAK against r²SCAN": {"on_each_member's_sign": {"agree": 4, "disagree": 0}, "on_each_pair's_order": {"agree": 6, "disagree": 0}, "mean_difference": -0.325, "mean_absolute_difference_as_percent_of_the_mean_size": 8.8, "mean_absolute_difference_in_changes_between_members_as_percent_of_their_mean_size": 17.9}, "r²SCAN with spin–orbit coupling against r²SCAN": {"on_each_member's_sign": {"agree": 4, "disagree": 0}, "on_each_pair's_order": {"agree": 6, "disagree": 0}, "mean_difference": -2.72, "mean_absolute_difference_as_percent_of_the_mean_size": 52.4, "mean_absolute_difference_in_changes_between_members_as_percent_of_their_mean_size": 72.1}, "HSE06 against r²SCAN": {"on_each_member's_sign": {"agree": 3, "disagree": 0}, "on_each_pair's_order": {"agree": 3, "disagree": 0}, "mean_difference": 0.0, "mean_absolute_difference_as_percent_of_the_mean_size": 1.7, "mean_absolute_difference_in_changes_between_members_as_percent_of_their_mean_size": 3.2}}}]}